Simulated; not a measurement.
{"formula": "Ti5Ga2Sb2", "space_group": "Cmce", "property": "magnetic ground state among collinear orders", "method": {"name": "r²SCAN", "program": "dft", "known_error": "On metals with no moment on V to Ni or in an f shell in our tests, it told rightly whether a magnet has a net moment or is an antiferromagnet in 4 of 7, gave moments to 7 of 18 that have no magnetic order, and made weak magnets' moments several times too large. Its competing phases and elements may have used any of our builds. Put on one zero, their energies agreed within 0.13 meV per atom in nine of ten, but about one magnetic run in fifty ended in another state."}, "notes": ["The moments are spins alone, and a site's is that within a sphere whose radius is about 0.4 of its atom's shortest bond.", "A label such as Ti2 counts that element's sites, in the structure's order.", "The values with spin–orbit coupling rest on a further run, with no atom moved and the spins started along c. All the others leave it out."], "caution": "Some of these results are doubtful; see the notes after them.", "structure": {"cell": {"a": 13.484, "b": 7.003, "c": 6.934}, "sites": [["Ti", "4a", 0, 0, 0], ["Ti", "16g", 0.1252, 0.1646, 0.3314], ["Ga", "8f", 0, 0.1324, 0.6302], ["Sb", "8d", 0.2071, 0, 0]], "relaxed_in": "r²SCAN", "starting_structure": "a calculated one from the Alexandria database"}, "values": {"magnetic_order": "antiferromagnetic", "kind_of_order_is_decided_in_this_method": false, "net_moment_μB_per_formula_unit": 0.0, "site_moments_μB": {"Ti2": [0.24, -0.24]}, "with_spin_orbit": {"sizes_of_spin_moments_μB": {"Ti": {"from": 0.0, "to": 0.24}}}, "without_it_on_the_same_k_points": {"sizes_of_spin_moments_μB": {"Ti": {"from": 0.0, "to": 0.24}}}, "list_of_orders": [{"order": "the ground state's order (spins opposed in all of the Ti2–Ti2 pairs at 3.28 Å)", "energy_meV_per_magnetic_atom": -1.7}, {"order": "no moments", "energy_meV_per_magnetic_atom": 0}]}, "ground_state": {"method": "r²SCAN", "program": "dft", "energy_above_hull_meV_per_atom": 31}, "notes_on_the_results": {"notes": ["By their coarse meshes of k-points, the list's energies can be several meV off.", "The magnetic order is undecided, since the lowest states are too close to rank with confidence. One of them has a net moment of 0.5 μB per formula unit, and the values are for another. Spins are opposed in all of the Ti2–Ti2 pairs at 3.28 Å and in all at 3.38 Å. DFT often gives a metal weak moments that the real one lacks, so this one's may not be real.", "This is the lowest state found from ten collinear starts. The list's distances and energies, per magnetic atom, are from rougher runs with fewer k-points, on the structure relaxed from parallel spins. With the full k-points, and relaxed only where that promised a gain, this state lies 1.7 meV per magnetic atom below the state without moments. Relaxing this order promised next to no gain, so its structure is the one to which the parallel start relaxed. The atoms that count as magnetic here are 4/5 of the Ti."]}}